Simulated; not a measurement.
{"formula": "SrLa2Sn2", "space_group": "P4/mbm", "property": "relaxed structure and formation energy", "method": {"name": "r²SCAN", "program": "dft", "known_error": "On alloys and other crystals with few anions or none in our tests, it missed measured formation enthalpies by 0.05 eV per atom and volumes by 1.5% on average. Its competing phases and elements may have used any of our builds. Put on one zero, their energies agreed within 0.13 meV per atom in nine of ten, but about one magnetic run in fifty ended in another state."}, "notes": ["A learned potential took the relaxation's first steps, and DFT finished it. No distortion of lower symmetry was looked for, except any that an order of spins or orbitals brings, so the crystal may be unstable against one.", "The values with spin–orbit coupling rest on a further run, with no atom moved. All the others leave it out.", "The hull is built from a list of measured and predicted phases of these elements, in the same method. Most of those were relaxed by a learned potential and then loosely by DFT, which in a few left the potential's cell as it was.", "The states at the Fermi level are averaged over about 0.1 eV.", "Our list of phases has no other structure of this formula, so none was compared.", "r²SCAN puts grey tin, the reference for Sn, about 0.1 eV per atom too far below white tin, the metal (against the real difference in Mehl et al., arXiv:2010.07168). So a metal's formation energy can be about 0.1 eV too high for each Sn atom, as our fit to measured intermetallics also finds, with a wide scatter. That changes its energy above the hull only where elemental Sn is a competing phase."], "values": {"formation_energy_eV_per_atom": -0.813, "energy_above_hull_meV_per_atom": 64, "cohesive_energy_eV_per_atom": 4.05, "band_gap_eV": 0.0, "states_at_fermi_level_per_eV_per_atom": 0.44, "unenhanced_sommerfeld_coefficient_mJ_per_K2_per_mol_of_atoms": 1.05, "density_g_per_cm3": 5.82, "volume_Å3_per_atom": 34.38, "magnetic_order": "none", "formation_energy_with_spin_orbit_eV_per_atom": -0.817, "band_gap_with_spin_orbit_eV": 0.0, "states_at_fermi_level_with_spin_orbit_per_eV_per_atom": 0.45, "dimensions_of_bonding": 3, "is_polar": false, "nearest_neighbours_Å": {"Sn–Sn": 2.89, "Sr–Sn": 3.39, "La–Sn": 3.42}, "neighbours": {"Sr": "4 Sn at 3.39 Å and 8 La at 3.94 Å", "La": "6 Sn (2 at 3.42 and 4 at 3.49 Å) and 4 Sr at 3.94 Å", "Sn": "1 Sn at 2.89 Å, 2 Sr at 3.39 Å and 6 La (2 at 3.42 and 4 at 3.49 Å)"}, "lowest_mixture_of_other_formulas": [{"formula": "La4Sn3", "space_group": "I-43d", "share_of_atoms": 0.7, "formation_energy_eV_per_atom": -0.931, "structure_is_by_analogy": true}, {"formula": "Sr2Sn", "space_group": "Pnma", "share_of_atoms": 0.3, "formation_energy_eV_per_atom": -0.753, "structure_is_from": "the Materials Project"}], "energy_above_that_mixture_meV_per_atom": 64}, "structure": {"cell": {"a": 8.503, "c": 4.755}, "sites": [["Sr", "2a", 0, 0, 0], ["La", "4h", 0.1752, 0.6752, 0.5], ["Sn", "4g", 0.3799, 0.8799, 0]], "relaxed_in": "r²SCAN", "before_relaxation": {"source": "a guess, made by putting other elements into a known structure and scaling its cell", "space_group": "P4/mbm", "cell": {"a": 8.344, "c": 4.912}, "sites": [["Sr", "2a", 0, 0, 0], ["La", "4h", 0.1758, 0.6758, 0.5], ["Sn", "4g", 0.3765, 0.8765, 0]]}}, "notes_on_the_results": {"notes": ["The formation energy is relative to fcc Sr (ferromagnetic in r²SCAN, unlike the real metal; the moments lower that metal by about 8 meV per Sr atom), double hcp La and grey Sn.", "No lower state came from starting with parallel or opposed spins."]}, "run_times": {"relaxation_and_ground_state": ["The learned potential PET-MAD, first guess at the structure, which DFT may not use (10 atoms): 11 s on 4 vCPUs (AMD EPYC).", "r²SCAN single point, 9 runs (10 atoms): from 11 s (90 k-points, light settings) to 90 s (90 k-points, spin-polarised, light settings) on 4 vCPUs (AMD EPYC), summing to 4.2 min.", "r²SCAN single point, 3 runs (20 atoms, 54 k-points, spin-polarised, light settings): 14 to 16 s each on 16 vCPUs (AMD EPYC), summing to 45 s.", "r²SCAN relaxation (10 atoms, 108 k-points, 5 steps): 10 s on 16 vCPUs (AMD EPYC).", "r²SCAN single point with band energies (10 atoms, 128 k-points, bands at 88 k-points): 14 s on 16 vCPUs (AMD EPYC).", "r²SCAN single point with density of states (10 atoms, 54 k-points, 432-point k-mesh for the density of states): 21 s on 4 vCPUs (AMD EPYC).", "r²SCAN+SOC single point with density of states (10 atoms, 54 k-points, 432-point k-mesh for the density of states): 24 s on 16 vCPUs (AMD EPYC).", "Together these used 44 vCPU-minutes."]}}